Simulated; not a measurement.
{"material": "Ni₅Ga₃ on GaAs(001)", "family": "metallic compounds on III–V and II–VI semiconductors", "design": {"semiconductor": "GaAs", "face": "(001)", "contact": "Ni5Ga3"}, "name": "Ni₅Ga₃ on GaAs(001)", "semiconductor": "GaAs", "semiconductor_face": "(001)", "contact": "Ni5Ga3", "contact_structure": "relaxed from COD 1523251", "contact_space_group": "Cmmm", "spin": "none, so any magnetic order is left out", "terminating_element": null, "segregated_element": null, "method": "Periodic cells of alternating semiconductor and contact, each with two interfaces and its own orientation of the contact, which takes the strain. The learned potential PET-MAD chose each cell's endings and arrangement. Our DFT code then relaxed all but the semiconductor's middle in r²SCAN (PAW, 480 eV). A barrier joins r²SCAN's Fermi level to the bulk's HSE06 band edges through the electrostatic potential in that middle, with spin–orbit coupling in the valence edge. It and the interface energy are means of the cell's two interfaces. The interface energy is against the bulk semiconductor and the strained contact, whose strain energy is the learned potential's, at the chemical potentials given, which are in the middle of any range that is left free, and against the pure element for any added atoms. That with no reservoir has each cell at the potentials that favour it least, of those that the two crystals allow. A relaxation has settled once its forces are under 0.12 eV/Å and the next step promises under 0.03 eV, or once they are under 0.35 eV/Å and two steps have gained under 0.03 eV.", "check_against_measurements": {"summary": "This method failed its comparison with measurements on such contacts. Against 47 published barriers of cleanly laid contacts on III–V crystals, nearly all pure metals and two on an antimony-covered face, it was 0.30 eV off (root mean square), and 0.19 eV too low on average. The difference between two contacts on one crystal was 0.22 eV off, which is worse than the 0.17 eV of predicting none, though the difference between two semiconductors under one metal did beat that. These compounds, the ordered alloys and interface energies are unchecked. So these values are this method's, and aren't known to be a real contact's.", "properties": {}}, "notes": ["with one cell, the barrier is that of the arrangement found, and another search could give a different one", "arsenic's chemical potential is against its layers as r²SCAN relaxed them, which lie much further apart than in grey arsenic", "every interface is clean and at 0 K; the search lets the outer 3 to 4 Å of each crystal mix, which for a reactive metal can take up most or all of the contact, as that may be only 11 Å thick", "the search is short and can miss the lowest arrangement, and the barriers have no image lowering or band bending", "the k-mesh is shifted to leave out the zone's centre, so states at a band's very edge aren't sampled; a negative barrier means that the Fermi level lies in the band, and its size is rough", "VASP supplied the band edges' small steps from the k-mesh to the true extrema, and the spin–orbit shift"], "electron_barrier_eV": 0.74, "hole_barrier_eV": 0.48, "hse06_band_gap_eV": 1.23, "interface_energy_J_per_m2": 1.1, "interface_energy_with_no_reservoir_J_per_m2": 1.13, "values_are": "means over the cells", "cells_without_a_result": 0, "barrier_standard_error_eV": 0.14, "barrier_standard_error_is": "from the 0.14 eV by which such a contact's cells usually scatter", "chemical_potentials_against_the_elements_eV": {"Ga": -0.45, "As": -0.45, "Ni": -0.3}, "cells": [{"contact_face": "(110)", "contact_strains_percent": [5.9, -4.3], "area_angstrom2": 112.5, "formula": "As55Ga113Ni95", "electron_barrier_eV": 0.74, "hole_barrier_eV": 0.48, "interface_energy_J_per_m2": 1.1, "rough_electron_barriers_at_the_semiconductors_upper_and_lower_faces_from_the_field_in_its_middle_eV": [0.83, 0.65], "k_mesh": [4, 2, 1], "largest_force_eV_per_angstrom": 0.031, "relaxation_settled": true, "thickest_mixed_layer_angstrom": 0.1, "contact_atoms": 155, "contact_atoms_over_3.6_angstrom_from_the_semiconductors": 111, "structure_from_the_learned_potential": {"lattice_angstrom": [[4.01, 8.019, 0.0], [-12.029, 4.01, 0.0], [7.172, -0.252, 38.152]], "species": ["Ga", "Ga", "Ga", "Ga", "Ga", "Ga", "Ni", "Ni", "Ni", "Ni", "Ni", "Ni", "Ga", "Ni", "Ga", "Ga", "Ni", "Ni", "Ni", "Ni", "Ni", "Ga", "Ga", "Ga", "Ni", "Ni", "Ni", "Ga", "Ga", "Ni", "Ga", "Ga", "Ga", "Ga", "Ni", "Ni", "Ga", "Ga", "Ga", "Ga", "As", "As", "As", "As", "As", "As", "As", "Ga", "Ga", "Ga", "Ga", "Ga", "Ga", "Ga", "As", "As", "As", "As", "As", "As", "As", "Ga", "Ga", "Ga", "Ga", "Ga", "Ga", "Ga", "As", "As", "As", "As", "As", "As", "As", "Ga", "Ga", "Ga", "Ga", "Ga", "Ga", "Ga", "As", "As", "As", "As", "As", "As", "As", "Ga", "Ga", "Ga", "Ga", "Ga", "Ga", "Ga", "As", "As", "As", "As", "As", "As", "As", "Ga", "Ga", "Ga", "Ga", "Ga", "Ga", "Ga", "As", "As", "As", "As", "As", "As", "As", "Ga", "Ga", "Ga", "Ga", "Ga", "Ga", "Ga", "As", "As", "As", "As", "As", "As", "As", "Ga", "Ga", "Ga", "Ga", "Ga", "Ga", "Ga", "As", "As", "Ni", "As", "As", "As", "As", "Ni", "Ni", "Ni", "Ni", "Ga", "Ga", "Ga", "Ga", "Ga", "Ga", "Ni", "Ni", "Ni", "Ni", "Ni", "Ni", "Ni", "Ni", "Ni", "Ni", "Ni", "Ni", "Ga", "Ga", "Ga", "Ga", "Ga", "Ga", "Ni", "Ni", "Ni", "Ni", "Ni", "Ni", "Ga", "Ga", "Ga", "Ga", "Ga", "Ga", "Ni", "Ni", "Ni", "Ni", "Ni", "Ni", "Ni", "Ni", "Ni", "Ni", "Ni", "Ni", "Ga", "Ga", "Ga", "Ga", "Ga", "Ga", "Ni", "Ni", "Ni", "Ni", "Ni", "Ni", "Ni", "Ni", "Ni", "Ni", "Ni", "Ni", "Ga", "Ga", "Ga", "Ga", "Ga", "Ga", "Ni", "Ni", "Ni", "Ni", "Ni", "Ni", "Ga", "Ga", "Ga", "Ga", "Ga", "Ga", "Ni", "Ni", "Ni", "Ni", "Ni", "Ni", "Ni", "Ni", "Ni", "Ni", "Ni", "Ni", "Ga", "Ga", "Ga", "Ga", "Ga", "Ga", "Ni", "Ni", "Ni", "Ni", "Ni", "Ni", "Ni", "Ni", "Ni", "Ni", "Ni", "Ni"], "cartesian_positions_angstrom": [[0.438, 2.669, -13.811], [-4.729, 10.86, -13.528], [-2.198, 6.728, -13.618], [-5.508, 4.761, -13.572], [-8.036, 8.85, -13.385], [1.154, 8.75, -13.725], [-3.425, 8.734, -13.35], [-0.869, 4.649, -13.406], [-9.998, 4.834, -13.154], [2.37, 6.63, -13.571], [-4.043, 2.804, -13.317], [-6.785, 6.744, -13.078], [-6.186, 2.443, -12.366], [-0.891, 8.405, -12.381], [-0.243, 0.268, -12.578], [-5.48, 8.415, -12.138], [1.72, 4.443, -12.421], [-1.616, 2.406, -12.325], [-4.325, 6.333, -12.144], [-7.472, 4.598, -12.044], [-6.665, 10.495, -12.022], [0.329, 6.433, -12.192], [-8.877, 6.609, -11.868], [-2.851, 4.507, -11.94], [0.737, 2.132, -11.416], [-4.196, 10.182, -11.215], [1.694, 8.146, -11.2], [-2.929, 7.924, -11.087], [-8.777, 10.021, -11.13], [-5.093, 4.029, -10.99], [-3.746, 2.023, -11.02], [-9.48, 4.233, -10.841], [-0.253, 4.242, -10.988], [-6.185, 6.155, -10.545], [-1.722, 5.986, -10.178], [1.314, 5.892, -9.977], [-6.119, 9.88, -9.788], [-1.226, 1.954, -9.873], [-2.446, 10.118, -9.615], [-10.508, 6.148, -9.285], [1.961, 7.808, -8.726], [-5.892, 4.212, -8.595], [-1.894, 4.121, -8.639], [-6.106, 7.821, -8.56], [-1.986, 7.825, -8.602], [1.959, 4.289, -8.379], [-9.999, 3.926, -8.289], [-4.009, 7.914, -7.167], [-3.911, 4.024, -7.156], [0.03, 8.042, -7.164], [3.872, 7.976, -7.086], [-7.894, 4.015, -7.052], [-8.04, 8.023, -7.062], [-0.057, 4.089, -7.01], [-0.035, 2.004, -5.69], [-0.008, 6.087, -5.646], [-8.021, 6.02, -5.655], [-8.013, 10.01, -5.648], [-3.994, 2.019, -5.729], [-4.002, 5.984, -5.674], [-3.989, 9.964, -5.726], [-6.015, 10.024, -4.253], [-10.024, 6.015, -4.253], [-6.015, 2.005, -4.253], [-6.015, 6.015, -4.253], [2.005, 6.015, -4.253], [-2.005, 2.005, -4.253], [-2.005, 6.015, -4.253], [-10.024, 4.01, -2.835], [2.005, 4.01, -2.835], [-6.015, 4.01, -2.835], [-6.015, 8.019, -2.835], [2.005, 8.019, -2.835], [-2.005, 4.01, -2.835], [-2.005, 8.019, -2.835], [-4.01, 8.019, -1.418], [-8.019, 4.01, -1.418], [0.0, 8.019, -1.418], [-4.01, 4.01, -1.418], [-8.019, 8.019, -1.418], [0.0, 0.0, -1.418], [0.0, 4.01, -1.418], [-4.01, 10.024, 0.0], [-8.019, 6.015, 0.0], [-4.01, 2.005, 0.0], [-4.01, 6.015, 0.0], [-8.019, 10.024, 0.0], [0.0, 2.005, 0.0], [0.0, 6.015, 0.0], [-2.005, 6.015, 1.418], [-6.015, 2.005, 1.418], [2.005, 6.015, 1.418], [-2.005, 2.005, 1.418], [-6.015, 6.015, 1.418], [-6.015, 10.024, 1.418], [-10.024, 6.015, 1.418], [-2.005, 8.019, 2.835], [-6.015, 4.01, 2.835], [2.005, 8.019, 2.835], [-2.005, 4.01, 2.835], [-6.015, 8.019, 2.835], [-10.024, 4.01, 2.835], [2.005, 4.01, 2.835], [0.0, 4.01, 4.253], [0.0, 8.019, 4.253], [-8.019, 8.019, 4.253], [0.0, 0.0, 4.253], [-4.01, 4.01, 4.253], [-4.01, 8.019, 4.253], [-8.019, 4.01, 4.253], [-0.024, 6.011, 5.627], [-4.058, 2.008, 5.718], [-7.987, 10.02, 5.674], [-0.0, 2.013, 5.676], [-4.015, 5.998, 5.689], [-3.914, 10.046, 5.651], [-8.065, 6.004, 5.674], [1.962, 6.014, 7.007], [-2.019, 2.007, 7.066], [-5.89, 10.07, 7.018], [-1.976, 5.98, 7.1], [-6.066, 5.986, 7.073], [-10.051, 6.006, 7.147], [-6.034, 2.056, 7.259], [-5.943, 8.051, 8.372], [2.06, 7.982, 8.429], [1.969, 4.069, 8.505], [-2.109, 7.94, 8.585], [-2.05, 3.972, 8.558], [-10.06, 3.959, 8.554], [-6.045, 4.138, 8.718], [-7.949, 8.732, 9.574], [0.01, 8.216, 9.723], [-0.017, 3.781, 9.961], [-8.061, 11.268, 9.931], [-4.2, 7.32, 9.986], [-3.918, 4.711, 10.09], [-8.171, 4.325, 10.072], [-11.218, 5.67, 11.264], [-7.576, 7.151, 11.421], [0.479, 9.092, 11.759], [-4.949, 2.876, 11.833], [1.606, 6.949, 11.794], [-3.581, 9.017, 11.848], [-1.086, 5.148, 11.881], [-9.064, 5.582, 12.093], [3.644, 7.956, 12.248], [-3.028, 3.972, 12.434], [-5.58, 7.877, 12.264], [-7.586, 3.669, 12.476], [-4.329, 5.959, 12.855], [-1.194, 7.985, 12.879], [-7.081, 9.932, 12.532], [-1.634, 2.021, 12.844], [1.562, 4.049, 12.754], [0.667, 1.96, 13.601], [-6.827, 5.885, 13.378], [-8.137, 7.949, 13.53], [-5.374, 4.019, 13.876], [-4.849, 9.908, 13.554], [-2.017, 5.989, 13.85], [2.668, 5.985, 13.695], [-3.372, 7.978, 13.986], [-10.143, 3.876, 13.625], [-0.656, 3.97, 13.856], [1.318, 8.037, 13.861], [-4.004, 2.018, 13.994], [0.384, 5.986, 14.824], [-2.265, 9.985, 14.943], [-9.06, 5.898, 14.6], [3.69, 7.956, 14.768], [-2.925, 3.96, 14.956], [-5.774, 7.812, 14.659], [-7.807, 3.799, 14.832], [-0.959, 7.926, 15.302], [-4.129, 5.945, 15.321], [-7.044, 9.834, 14.987], [1.708, 3.88, 15.132], [-1.563, 1.908, 15.268], [-3.068, 7.76, 16.515], [-9.091, 9.621, 16.162], [-6.454, 5.482, 15.802], [-3.684, 1.639, 16.364], [-0.376, 3.685, 16.289], [-9.843, 3.578, 16.052], [-1.689, 5.704, 16.315], [-7.828, 7.549, 16.021], [-4.973, 3.663, 16.386], [1.643, 7.642, 16.259], [-11.1, 5.637, 16.11], [-4.561, 9.54, 15.932], [-1.725, 9.455, 17.574], [-7.887, 11.363, 17.23], [-5.394, 7.245, 17.058], [-2.456, 3.408, 17.418], [0.875, 5.395, 17.326], [-8.571, 5.32, 17.044], [-0.418, 7.365, 17.727], [-6.568, 9.264, 17.42], [-3.755, 5.404, 17.736], [-1.109, 1.324, 17.629], [-9.83, 7.298, 17.535], [-7.305, 3.208, 17.267], [-2.626, 7.366, 18.942], [-8.771, 9.278, 18.619], [-6.222, 5.156, 18.259], [-3.345, 1.328, 18.795], [-0.028, 3.285, 18.672], [-9.502, 3.189, 18.471], [-1.338, 5.32, 18.736], [-7.491, 7.222, 18.487], [-4.669, 3.366, 18.827], [1.95, 7.306, 18.692], [-10.763, 5.253, 18.562], [-4.186, 9.157, 18.379], [-1.542, 9.321, 19.954], [-7.695, 11.239, 19.66], [-5.097, 7.113, 19.477], [-2.272, 3.282, 19.827], [1.021, 5.262, 19.741], [-8.414, 5.175, 19.505], [-0.269, 7.229, 20.178], [-6.379, 9.131, 19.847], [-3.457, 5.29, 20.161], [-0.938, 1.198, 20.034], [-9.648, 7.184, 19.958], [-7.148, 3.058, 19.66], [-2.394, 7.055, 21.41], [-8.417, 8.894, 21.066], [-5.793, 4.763, 20.676], [-3.007, 0.946, 21.198], [0.28, 2.955, 21.062], [-9.161, 2.863, 20.949], [-1.023, 5.006, 21.19], [-7.138, 6.832, 20.903], [-4.291, 2.997, 21.305], [2.295, 6.922, 21.112], [-10.438, 4.921, 21.007], [-3.892, 8.829, 20.785], [-1.046, 8.764, 22.392], [-7.216, 10.653, 22.098], [-4.73, 6.546, 21.92], [-1.785, 2.714, 22.236], [1.509, 4.673, 22.156], [-7.899, 4.611, 21.944], [0.247, 6.662, 22.604], [-5.886, 8.57, 22.306], [-3.084, 4.714, 22.597], [-0.468, 0.605, 22.426], [-9.147, 6.604, 22.395], [-6.656, 2.508, 22.181], [-1.965, 6.667, 23.825], [-8.088, 8.571, 23.558], [-5.553, 4.457, 23.144], [1.331, 8.637, 23.641], [0.627, 2.578, 23.424], [-4.834, 10.512, 23.45], [-0.68, 4.622, 23.605], [-6.812, 6.523, 23.367], [-4.003, 2.654, 23.702], [2.599, 6.572, 23.549], [-10.091, 4.563, 23.415], [-3.512, 8.468, 23.271]]}, "structure_relaxed_in_r2scan": {"lattice_angstrom": [[4.01, 8.019, 0.0], [-12.029, 4.01, 0.0], [7.183, -0.271, 38.188]], "species": ["Ga", "Ga", "Ga", "Ga", "Ga", "Ga", "Ni", "Ni", "Ni", "Ni", "Ni", "Ni", "Ga", "Ni", "Ga", "Ga", "Ni", "Ni", "Ni", "Ni", "Ni", "Ga", "Ga", "Ga", "Ni", "Ni", "Ni", "Ga", "Ga", "Ni", "Ga", "Ga", "Ga", "Ga", "Ni", "Ni", "Ga", "Ga", "Ga", "Ga", "As", "As", "As", "As", "As", "As", "As", "Ga", "Ga", "Ga", "Ga", "Ga", "Ga", "Ga", "As", "As", "As", "As", "As", "As", "As", "Ga", "Ga", "Ga", "Ga", "Ga", "Ga", "Ga", "As", "As", "As", "As", "As", "As", "As", "Ga", "Ga", "Ga", "Ga", "Ga", "Ga", "Ga", "As", "As", "As", "As", "As", "As", "As", "Ga", "Ga", "Ga", "Ga", "Ga", "Ga", "Ga", "As", "As", "As", "As", "As", "As", "As", "Ga", "Ga", "Ga", "Ga", "Ga", "Ga", "Ga", "As", "As", "As", "As", "As", "As", "As", "Ga", "Ga", "Ga", "Ga", "Ga", "Ga", "Ga", "As", "As", "As", "As", "As", "As", "As", "Ga", "Ga", "Ga", "Ga", "Ga", "Ga", "Ga", "As", "As", "Ni", "As", "As", "As", "As", "Ni", "Ni", "Ni", "Ni", "Ga", "Ga", "Ga", "Ga", "Ga", "Ga", "Ni", "Ni", "Ni", "Ni", "Ni", "Ni", "Ni", "Ni", "Ni", "Ni", "Ni", "Ni", "Ga", "Ga", "Ga", "Ga", "Ga", "Ga", "Ni", "Ni", "Ni", "Ni", "Ni", "Ni", "Ga", "Ga", "Ga", "Ga", "Ga", "Ga", "Ni", "Ni", "Ni", "Ni", "Ni", "Ni", "Ni", "Ni", "Ni", "Ni", "Ni", "Ni", "Ga", "Ga", "Ga", "Ga", "Ga", "Ga", "Ni", "Ni", "Ni", "Ni", "Ni", "Ni", "Ni", "Ni", "Ni", "Ni", "Ni", "Ni", "Ga", "Ga", "Ga", "Ga", "Ga", "Ga", "Ni", "Ni", "Ni", "Ni", "Ni", "Ni", "Ga", "Ga", "Ga", "Ga", "Ga", "Ga", "Ni", "Ni", "Ni", "Ni", "Ni", "Ni", "Ni", "Ni", "Ni", "Ni", "Ni", "Ni", "Ga", "Ga", "Ga", "Ga", "Ga", "Ga", "Ni", "Ni", "Ni", "Ni", "Ni", "Ni", "Ni", "Ni", "Ni", "Ni", "Ni", "Ni"], "cartesian_positions_angstrom": [[0.471, 2.708, -13.821], [-4.674, 10.926, -13.49], [-2.17, 6.762, -13.646], [-5.483, 4.827, -13.563], [-7.995, 8.901, -13.336], [1.178, 8.778, -13.785], [-3.338, 8.808, -13.337], [-0.823, 4.688, -13.436], [-9.947, 4.898, -13.107], [2.414, 6.66, -13.634], [-4.059, 2.827, -13.371], [-6.744, 6.812, -13.057], [-6.158, 2.547, -12.272], [-0.865, 8.511, -12.484], [-0.208, 0.294, -12.572], [-5.393, 8.448, -12.143], [1.717, 4.515, -12.417], [-1.615, 2.406, -12.39], [-4.255, 6.379, -12.123], [-7.435, 4.686, -12.004], [-6.614, 10.531, -12.027], [0.36, 6.515, -12.248], [-8.869, 6.677, -11.834], [-2.837, 4.496, -12.047], [0.694, 2.232, -11.437], [-4.162, 10.197, -11.183], [1.72, 8.147, -11.179], [-2.784, 7.951, -11.102], [-8.724, 10.068, -11.103], [-5.01, 4.126, -10.944], [-3.735, 2.039, -11.053], [-9.424, 4.254, -10.835], [-0.337, 4.374, -10.984], [-6.173, 6.201, -10.546], [-2.205, 5.825, -10.089], [1.361, 5.902, -9.979], [-6.088, 9.894, -9.78], [-1.227, 1.956, -9.907], [-2.564, 10.084, -9.488], [-10.56, 6.141, -9.299], [1.968, 7.817, -8.724], [-5.874, 4.182, -8.565], [-1.95, 4.019, -8.605], [-6.128, 7.821, -8.557], [-2.024, 7.758, -8.578], [1.946, 4.274, -8.387], [-10.018, 3.925, -8.286], [-4.037, 7.915, -7.152], [-3.937, 3.97, -7.108], [0.013, 8.014, -7.184], [3.856, 7.972, -7.082], [-7.897, 4.019, -7.057], [-8.057, 8.019, -7.063], [-0.072, 4.074, -7.017], [-0.032, 1.997, -5.684], [-0.005, 6.073, -5.646], [-8.024, 6.017, -5.655], [-8.015, 10.007, -5.644], [-4.0, 1.972, -5.699], [-4.003, 5.97, -5.666], [-3.994, 9.97, -5.715], [-6.015, 10.024, -4.253], [-10.024, 6.015, -4.253], [-6.015, 2.005, -4.253], [-6.015, 6.015, -4.253], [2.005, 6.015, -4.253], [-2.005, 2.005, -4.253], [-2.005, 6.015, -4.253], [-10.024, 4.01, -2.835], [2.005, 4.01, -2.835], [-6.015, 4.01, -2.835], [-6.015, 8.019, -2.835], [2.005, 8.019, -2.835], [-2.005, 4.01, -2.835], [-2.005, 8.019, -2.835], [-4.01, 8.019, -1.418], [-8.019, 4.01, -1.418], [0.0, 8.019, -1.418], [-4.01, 4.01, -1.418], [-8.019, 8.019, -1.418], [0.0, 0.0, -1.418], [0.0, 4.01, -1.418], [-4.01, 10.024, 0.0], [-8.019, 6.015, 0.0], [-4.01, 2.005, 0.0], [-4.01, 6.015, 0.0], [-8.019, 10.024, 0.0], [0.0, 2.005, 0.0], [0.0, 6.015, 0.0], [-2.005, 6.015, 1.418], [-6.015, 2.005, 1.418], [2.005, 6.015, 1.418], [-2.005, 2.005, 1.418], [-6.015, 6.015, 1.418], [-6.015, 10.024, 1.418], [-10.024, 6.015, 1.418], [-2.005, 8.019, 2.835], [-6.015, 4.01, 2.835], [2.005, 8.019, 2.835], [-2.005, 4.01, 2.835], [-6.015, 8.019, 2.835], [-10.024, 4.01, 2.835], [2.005, 4.01, 2.835], [0.0, 4.01, 4.253], [0.0, 8.019, 4.253], [-8.019, 8.019, 4.253], [0.0, 0.0, 4.253], [-4.01, 4.01, 4.253], [-4.01, 8.019, 4.253], [-8.019, 4.01, 4.253], [-0.035, 6.013, 5.619], [-4.058, 2.003, 5.702], [-7.998, 10.016, 5.671], [-0.004, 2.012, 5.666], [-4.016, 6.001, 5.679], [-3.924, 10.04, 5.644], [-8.071, 6.006, 5.664], [1.947, 6.004, 7.0], [-2.021, 1.994, 7.049], [-5.906, 10.04, 7.008], [-1.981, 5.982, 7.091], [-6.07, 5.984, 7.052], [-10.058, 5.998, 7.133], [-6.033, 2.039, 7.231], [-5.954, 8.026, 8.374], [2.066, 7.977, 8.416], [1.944, 4.054, 8.493], [-2.114, 7.943, 8.572], [-2.065, 3.962, 8.523], [-10.066, 3.942, 8.523], [-6.035, 4.118, 8.671], [-7.969, 8.717, 9.57], [0.014, 8.225, 9.718], [-0.059, 3.739, 9.934], [-8.057, 11.266, 9.927], [-4.195, 7.293, 9.983], [-3.919, 4.719, 10.06], [-8.154, 4.341, 10.012], [-11.233, 5.666, 11.214], [-7.65, 7.148, 11.446], [0.434, 9.1, 11.773], [-4.931, 2.914, 11.776], [1.587, 6.962, 11.786], [-3.582, 8.975, 11.84], [-1.053, 5.156, 11.88], [-9.055, 5.43, 11.987], [3.661, 7.956, 12.245], [-3.009, 3.971, 12.47], [-5.594, 7.838, 12.24], [-7.532, 3.612, 12.451], [-4.361, 5.946, 12.899], [-1.252, 8.001, 12.874], [-7.093, 9.929, 12.513], [-1.635, 2.007, 12.838], [1.54, 4.086, 12.74], [0.67, 1.965, 13.565], [-6.874, 5.856, 13.35], [-8.143, 7.967, 13.529], [-5.371, 4.001, 13.884], [-4.887, 9.884, 13.522], [-2.032, 5.973, 13.855], [2.662, 6.0, 13.684], [-3.403, 7.959, 14.03], [-10.154, 3.856, 13.623], [-0.68, 3.961, 13.882], [1.304, 8.03, 13.858], [-3.992, 2.016, 14.019], [0.371, 5.991, 14.83], [-2.279, 9.992, 14.948], [-9.077, 5.9, 14.536], [3.673, 7.971, 14.741], [-2.94, 3.964, 14.98], [-5.791, 7.804, 14.642], [-7.824, 3.808, 14.789], [-0.966, 7.944, 15.276], [-4.11, 5.939, 15.377], [-7.06, 9.837, 14.99], [1.685, 3.868, 15.114], [-1.59, 1.91, 15.282], [-3.073, 7.789, 16.546], [-9.114, 9.614, 16.141], [-6.449, 5.465, 15.782], [-3.703, 1.646, 16.394], [-0.386, 3.693, 16.31], [-9.853, 3.585, 16.035], [-1.683, 5.727, 16.344], [-7.843, 7.536, 15.994], [-4.965, 3.667, 16.443], [1.626, 7.654, 16.279], [-11.112, 5.64, 16.081], [-4.592, 9.553, 15.916], [-1.717, 9.477, 17.637], [-7.909, 11.361, 17.192], [-5.42, 7.245, 17.051], [-2.452, 3.412, 17.445], [0.871, 5.404, 17.334], [-8.58, 5.311, 17.015], [-0.421, 7.378, 17.756], [-6.58, 9.261, 17.405], [-3.747, 5.418, 17.774], [-1.102, 1.331, 17.648], [-9.829, 7.293, 17.525], [-7.317, 3.196, 17.246], [-2.597, 7.394, 18.993], [-8.78, 9.282, 18.603], [-6.24, 5.155, 18.244], [-3.322, 1.342, 18.829], [-0.02, 3.3, 18.702], [-9.514, 3.189, 18.449], [-1.327, 5.337, 18.771], [-7.498, 7.223, 18.471], [-4.644, 3.39, 18.876], [1.956, 7.317, 18.711], [-10.769, 5.254, 18.53], [-4.193, 9.15, 18.371], [-1.512, 9.351, 20.007], [-7.702, 11.247, 19.633], [-5.083, 7.116, 19.476], [-2.258, 3.303, 19.865], [1.021, 5.287, 19.757], [-8.418, 5.181, 19.479], [-0.237, 7.262, 20.228], [-6.379, 9.138, 19.822], [-3.408, 5.322, 20.21], [-0.911, 1.219, 20.066], [-9.659, 7.192, 19.957], [-7.153, 3.056, 19.643], [-2.376, 7.101, 21.468], [-8.404, 8.901, 21.046], [-5.769, 4.76, 20.671], [-2.979, 0.975, 21.254], [0.297, 2.982, 21.114], [-9.17, 2.871, 20.93], [-0.995, 5.037, 21.245], [-7.128, 6.835, 20.88], [-4.247, 3.025, 21.366], [2.318, 6.939, 21.14], [-10.446, 4.931, 20.979], [-3.908, 8.845, 20.782], [-1.014, 8.81, 22.481], [-7.221, 10.669, 22.097], [-4.738, 6.554, 21.935], [-1.746, 2.739, 22.308], [1.549, 4.696, 22.192], [-7.896, 4.605, 21.922], [0.286, 6.696, 22.663], [-5.88, 8.582, 22.308], [-3.052, 4.75, 22.659], [-0.443, 0.628, 22.473], [-9.112, 6.613, 22.38], [-6.652, 2.52, 22.171], [-1.91, 6.705, 23.903], [-8.076, 8.604, 23.55], [-5.54, 4.472, 23.154], [1.377, 8.688, 23.705], [0.693, 2.601, 23.485], [-4.821, 10.523, 23.429], [-0.635, 4.658, 23.663], [-6.798, 6.543, 23.364], [-3.954, 2.702, 23.754], [2.635, 6.614, 23.599], [-10.063, 4.574, 23.367], [-3.497, 8.475, 23.281]]}}], "notes_on_the_results": {"notes": ["the calculated gap is 0.2 to 0.4 eV narrower than the measured one"]}, "run_times": ["structure search with the learned potential PET-MAD (263 atoms): 1,294 s on 16 vCPUs (AMD EPYC).", "r²SCAN relaxation in our DFT code (263 atoms): 523 s on 60 vCPUs (AMD EPYC).", "r²SCAN single point in our DFT code (263 atoms): 1,128 s on 60 vCPUs (AMD EPYC)."]}